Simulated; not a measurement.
{"formula": "Ba2MgC6O6N6", "space_group": "R-3", "property": "electronic permittivity and Born charges", "method": {"name": "HSE06 perturbation theory, with the ions held, on the structure from r²SCAN", "program": "dft", "known_error": "In our tests of HSE06 on 19 crystals without moments, the electronic permittivity was typically 2% from the measured one, and at worst 35% too low."}, "notes": ["The indices and the reflectance, at normal incidence, hold well below the gap and above the vibrations, and the polarisability is by Clausius and Mossotti's relation. A single permittivity is a mean over directions, and the single index and the reflectance follow from the mean electronic permittivity. The principal indices are listed lowest first, and the birefringence is their spread.", "Tensors have x along a and y in the plane of a and b, and a Born tensor is that of the atom at its site's listed position, with a row for each direction of the field.", "The structure's stability wasn't tested in HSE06.", "The remaining notes are on the crystal's structure and ground state.", "The gap in r²SCAN is typically 20 to 30% too narrow, by our tests."], "structure": {"cell": {"a": 6.986, "c": 16.975}, "sites": [["Ba", "6c", 0, 0, 0.216], ["Mg", "3a", 0, 0, 0], ["C", "18f", 0.0583, 0.2121, 0.5896], ["O", "18f", 0.0265, 0.7772, 0.0778], ["N", "18f", 0.0595, 0.219, 0.4101]], "relaxed_in": "r²SCAN", "starting_structure": "a measured one from the Crystallography Open Database"}, "values": {"electronic_permittivity": 3.21, "refractive_index": 1.79, "principal_refractive_indices": [1.589, 1.886, 1.886], "birefringence": 0.297, "reflectance_below_the_gap": 0.081, "electronic_polarisability_Å3_per_formula_unit": 24.2, "electronic_permittivity_tensor": [[3.56, 0, 0], [0, 3.56, 0], [0, 0, 2.52]], "born_charges_e": [{"site": "Ba", "mean": 2.8, "tensor": [[2.95, 0.05, 0], [-0.05, 2.95, 0], [0, 0, 2.51]]}, {"site": "Mg", "mean": 2.6, "tensor": [[2.77, -0.45, 0], [0.45, 2.77, 0], [0, 0, 2.27]]}, {"site": "C", "mean": 1.96, "tensor": [[2.29, -0.47, 0.02], [-0.42, 3.12, 0.02], [0.03, -0.04, 0.47]]}, {"site": "O", "mean": -1.79, "tensor": [[-2.91, 0.56, 0.08], [0.38, -1.39, -0.01], [0.04, 0.02, -1.07]]}, {"site": "N", "mean": -1.53, "tensor": [[-2.38, -0.42, 0.02], [-0.41, -1.61, 0.02], [-0.01, -0.02, -0.61]]}]}, "ground_state": {"method": "r²SCAN", "program": "dft", "energy_above_hull_meV_per_atom": 2, "magnetic_order": "none"}, "run_times": {"this_property": ["HSE06 single point (21 atoms, 16 k-points): 11 s on 16 vCPUs (AMD EPYC).", "HSE06 DFPT permittivity and Born charges with their ground state (21 atoms, 16 k-points): 2.9 min on 16 vCPUs (AMD EPYC).", "Together these used 50 vCPU-minutes."]}}